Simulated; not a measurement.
{"series": "Planar faults in zinc-blende AlAs", "what_changes": "the fault or slip", "about": "These values are gathered from the members' own records, and the series may have further members that aren't given here. A pair of members is compared in the methods that have both. The methods disagree on it if two put it in opposite orders, each by more than any stated margin, and it's otherwise too close to tell if one is within that margin. Signs are counted likewise. A percentage is null where the mean size is within the margin. Agreement between methods doesn't show that they're right.", "quantities": [{"quantity": "the fault's energy, in mJ/m²", "methods_and_checks": [{"for": ["antiphase boundary on (1 1 0)", "antiphase boundary on (1 1 2)", "shifted antiphase boundary on (1 1 0)"], "about": "r²SCAN relaxed a member in the DFT code, with plane waves and PAW, and any other functional is a single point on that structure, scaled to its own volume but for HSE06 and TASK. Boundaries of this sort haven't been checked against measurements."}, {"for": ["coherent twin boundary on (1 1 1)", "extrinsic stacking fault on (1 1 1)", "inclusion of four hexagonally stacked layers on (1 1 1)", "intrinsic stacking fault on (1 1 1)", "twin lamella three spacings thick on (1 1 1)"], "about": "r²SCAN relaxed a member in the DFT code, with plane waves and PAW, and any other functional is a single point on that structure, scaled to its own volume but for HSE06 and TASK. Against measured intrinsic, I2 and single Shockley faults in 20 semiconductors, the median error was 10% (6 mJ/m²) in r²SCAN, 11% in HSE06, 18% in PBEsol and 29% in LDA. r²SCAN missed by a factor of 1.7 to 4.6 in ZnO, where it was low, and in GaN, InN, BeO, ZnS and ZnSe, where it was high. Other stackings' energies weren't checked."}], "members": [{"member": "antiphase boundary on (1 1 0)", "r2SCAN": 978.0, "HSE06": 927.0, "PBEsol": 852.0, "LDA": 886.0}, {"member": "antiphase boundary on (1 1 2)", "note": "In HSE06 the DFT code warned of small_band_overlap. That is a numerical caution on a cell with little or no gap, and not a finding. The two unlike boundaries charge each other, so that in r²SCAN an electron's potential energy changes by about 1.3 eV from one to the other. So the energy depends on their spacing, and no band edges are given, as the cell's aren't a lone boundary's.", "r2SCAN": 1252.0, "HSE06": 1215.0, "PBEsol": 1079.0, "LDA": 1119.0}, {"member": "coherent twin boundary on (1 1 1)", "r2SCAN": 12.0, "HSE06": 10.3, "PBEsol": 7.1, "LDA": 7.6}, {"member": "extrinsic stacking fault on (1 1 1)", "r2SCAN": 24.5, "HSE06": 21.1, "PBEsol": 15.2, "LDA": 16.2}, {"member": "inclusion of four hexagonally stacked layers on (1 1 1)", "r2SCAN": 56.8, "HSE06": 49.5, "PBEsol": 40.4, "LDA": 43.3}, {"member": "intrinsic stacking fault on (1 1 1)", "r2SCAN": 27.1, "HSE06": 23.5, "PBEsol": 18.4, "LDA": 19.7}, {"member": "shifted antiphase boundary on (1 1 0)", "r2SCAN": 631.0, "HSE06": 618.0, "PBEsol": 585.0, "LDA": 621.0}, {"member": "twin lamella three spacings thick on (1 1 1)", "r2SCAN": 24.0, "HSE06": 20.6, "PBEsol": 14.4, "LDA": 15.3}], "agreement": {"margin": 2.0, "all methods": {"on_each_member's_sign": {"agree": 8, "disagree": 0}, "on_each_pair's_order": {"agree": 27, "disagree": 0, "too_close_to_tell": 1}}, "HSE06 against r2SCAN": {"on_each_member's_sign": {"agree": 8, "disagree": 0}, "on_each_pair's_order": {"agree": 27, "disagree": 0, "too_close_to_tell": 1}, "mean_difference": -15.0, "mean_absolute_difference_as_percent_of_the_mean_size": 4.0, "mean_absolute_difference_in_changes_between_members_as_percent_of_their_mean_size": 3.6}, "PBEsol against r2SCAN": {"on_each_member's_sign": {"agree": 8, "disagree": 0}, "on_each_pair's_order": {"agree": 27, "disagree": 0, "too_close_to_tell": 1}, "mean_difference": -49.2, "mean_absolute_difference_as_percent_of_the_mean_size": 13.1, "mean_absolute_difference_in_changes_between_members_as_percent_of_their_mean_size": 12.3}, "LDA against r2SCAN": {"on_each_member's_sign": {"agree": 8, "disagree": 0}, "on_each_pair's_order": {"agree": 27, "disagree": 0, "too_close_to_tell": 1}, "mean_difference": -34.7, "mean_absolute_difference_as_percent_of_the_mean_size": 9.2, "mean_absolute_difference_in_changes_between_members_as_percent_of_their_mean_size": 8.8}}}, {"quantity": "the narrowing of the gap in the repeated cell, in eV", "methods_and_checks": ["Repeating the fault confines an edge that it doesn't bind, which lessens a narrowing or makes it negative. A lone fault has no such part. r²SCAN relaxed a member in the DFT code, with plane waves and PAW, and any other functional is a single point on that structure, scaled to its own volume but for HSE06 and TASK. Against 12 measured falls of an exciton's energy at stacking faults, HSE06's narrowing had a median error of 23% (0.03 eV). It was within 15% for six of seven faults in 4H-SiC and 78% too large for the (4,1) fault, and 31 to 52% too small in GaN, ZnO and GaAs. Other boundaries' levels weren't checked. Cells half as long again moved five narrowings by 0.02 eV (14%) on average, and more than doubled 3C-SiC's, which is polar."], "members": [{"member": "antiphase boundary on (1 1 0)", "HSE06": 0.559, "r2SCAN": 0.582, "TASK": 0.763}, {"member": "coherent twin boundary on (1 1 1)", "HSE06": -0.038, "r2SCAN": -0.037, "TASK": -0.042}, {"member": "extrinsic stacking fault on (1 1 1)", "HSE06": -0.008, "r2SCAN": -0.009, "TASK": -0.014}, {"member": "inclusion of four hexagonally stacked layers on (1 1 1)", "HSE06": 0.019, "r2SCAN": 0.012, "TASK": 0.011}, {"member": "intrinsic stacking fault on (1 1 1)", "HSE06": -0.006, "r2SCAN": -0.009, "TASK": -0.015}, {"member": "shifted antiphase boundary on (1 1 0)", "HSE06": 0.187, "r2SCAN": 0.183, "TASK": 0.198}, {"member": "twin lamella three spacings thick on (1 1 1)", "HSE06": -0.013, "r2SCAN": -0.013, "TASK": -0.016}], "agreement": {"margin": 0.01, "all methods": {"on_each_member's_sign": {"agree": 5, "disagree": 0, "too_close_to_tell": 2}, "on_each_pair's_order": {"agree": 18, "disagree": 0, "too_close_to_tell": 3}}, "r2SCAN against HSE06": {"on_each_member's_sign": {"agree": 5, "disagree": 0, "too_close_to_tell": 2}, "on_each_pair's_order": {"agree": 18, "disagree": 0, "too_close_to_tell": 3}, "mean_difference": 0.00129, "mean_absolute_difference_as_percent_of_the_mean_size": 4.7, "mean_absolute_difference_in_changes_between_members_as_percent_of_their_mean_size": 4.6}, "TASK against HSE06": {"on_each_member's_sign": {"agree": 5, "disagree": 0, "too_close_to_tell": 2}, "on_each_pair's_order": {"agree": 18, "disagree": 0, "too_close_to_tell": 3}, "mean_difference": 0.0264, "mean_absolute_difference_as_percent_of_the_mean_size": 29.5, "mean_absolute_difference_in_changes_between_members_as_percent_of_their_mean_size": 30.7}}}]}